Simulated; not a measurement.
{"formula": "Ca3Pu2ZrN6", "space_group": "C2/m", "property": "Bader charges", "method": {"name": "r²SCAN, with Bader's analysis of the density", "program": "our DFT code", "known_error": "In our tests on over 100 crystals, our DFT code's and VASP's mean charges of an element differed by 0.01 e in the median, and by about 0.3 e at most, in perchlorates, where our DFT code's match a calculation with all the electrons."}, "notes": ["A Bader charge is not an oxidation state: in a salt it's usually smaller, and in an alloy it also counts how the atoms share the space.", "Our own script averages the atoms' charges, and gives any maximum of the density on a bond between two like atoms of a non-metal or metalloid to those atoms.", "The values leave out spin–orbit coupling.", "The remaining notes are on the crystal's structure and ground state.", "A partly filled 5f shell has several states in r²SCAN, and a calculation can end in one that is up to 0.1 eV per atom above the lowest, with another gap and another ranking of the magnetic orders.", "r²SCAN puts the filled 5f levels of plutonium too high and the empty ones too low, so the real gap may be much wider than r²SCAN's. Spin–orbit coupling, which is left out, splits the 5f bands of plutonium, and may change the band gap markedly.", "r²SCAN can choose the wrong magnetic order, or give one to a crystal that really has none."], "caution": "The crystal's structure or ground state is in some doubt; see the notes after the results.", "structure": {"cell": {"a": 5.959, "b": 10.321, "c": 5.987, "beta": 109.38}, "sites": [["Ca", "2a", 0, 0, 0], ["Ca", "4g", 0, 0.3364, 0], ["Pu", "4h", 0, 0.167, 0.5], ["Zr", "2d", 0, 0.5, 0.5], ["N", "4i", 0.2491, 0, 0.717], ["N", "8j", 0.2339, 0.3384, 0.7178]], "relaxed_in": "r²SCAN", "starting_structure": "a calculated one from the Alexandria database"}, "values": {"mean_charges_e": {"Ca": 1.45, "Pu": 1.99, "Zr": 2.28, "N": -1.77}, "mean_basin_volumes_Å3": {"Ca": 12.2, "Pu": 16.6, "Zr": 11.4, "N": 15.5}}, "ground_state": {"method": "r²SCAN", "program": "our DFT code", "energy_above_hull_meV_per_atom": 0, "magnetic_order": "ferromagnetic", "kind_of_order_is_decided_in_this_method": false}, "notes_on_the_results": {"notes": ["The remaining notes are on the crystal's structure and ground state.", "The ground state's moments on plutonium are the spins alone, without the orbital moments that spin–orbit coupling brings. The real moments on plutonium, and their order, may be quite different, or they may vanish.", "The magnetic order is undecided, since the lowest states are too close to rank with confidence.", "The gap depends on the order: in r²SCAN and on the same k-points, another state, with opposed spins and no net moment, has a gap that is 0.12 eV wider.", "A distortion to a lower symmetry shifts atoms by up to 0.03 Å, which is averaged out in the structure that is given."]}, "run_times": {"this_property": ["Our DFT code, r²SCAN single point with Bader charges (48 atoms, 64 k-points, spin-polarised): 4.8 min on 16 vCPUs (Intel Xeon)."]}}